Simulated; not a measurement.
{"formula": "Sr2CrRuO6", "space_group": "C2/m", "property": "effective masses", "method": {"name": "r²SCAN+U without spin–orbit coupling or phonons, as the bare bands' conductivity masses, averaged over each edge's carriers at 300 K", "program": "The DFT code and BoltzTraP2 26.3.1", "known_error": "We have no test on magnets, whose masses depend strongly on the functional and the U."}, "notes": ["A carrier's mass is the harmonic mean over directions.", "The distance to the next band is the least at one k-point, among the states within 0.1 eV of the edge.", "A density-of-states mass is that of one band with both spins which would hold as many carriers.", "The moments are held in their order, which a real crystal may have lost at 300 K. Another order, even of nearly the same energy, can halve or double a heavy mass.", "These masses can depend strongly on the U, and with the same U two codes differed by a quarter in one of our tests. Real carriers in such a crystal may hop as small polarons, which are left out.", "Coordinates of k are in the reciprocal axes of the conventional cell.", "The remaining notes are on the crystal's structure and ground state.", "r²SCAN+U can choose the wrong magnetic order, or give one to a crystal that really has none."], "caution": "Some of these results are doubtful; see the notes after them.", "structure": {"cell": {"a": 9.524, "b": 5.493, "c": 5.521, "beta": 125.42}, "sites": [["Sr", "4i", 0.2501, 0, 0.7492], ["Cr", "2a", 0, 0, 0], ["Ru", "2d", 0, 0.5, 0.5], ["O", "4i", 0.2508, 0, 0.2142], ["O", "8j", 0.0188, 0.2507, 0.2698]], "relaxed_in": "r²SCAN+U (U = 1 eV on Cr)", "starting_structure": "a calculated one from the Alexandria database"}, "values": {"electron_mass_mₑ": 1.8, "electron_masses_by_direction_mₑ": {"along b": 1.6, "at 11° from c": 1.7, "at 11° from the normal to the bc plane": 2.1}, "electron_density_of_states_mass_mₑ": 2.0, "effective_density_of_conduction_states_at_300_K_per_cm3": 7.1e+19, "conduction_bottom_at": "zone-boundary point k = (1, 0, −0.5)", "distance_to_the_next_conduction_band_of_its_spin_eV": 0.03, "distance_to_the_conduction_bottom_of_the_other_spin_eV": 1.03, "hole_mass_mₑ": 3.0, "hole_masses_by_direction_mₑ": {"at 3° from c": 2.6, "along b": 2.8, "at 3° from the normal to the bc plane": 3.9}, "hole_density_of_states_mass_mₑ": 7.1, "effective_density_of_valence_states_at_300_K_per_cm3": 4.7e+20, "valence_top_at": "zone-boundary point k = (0.5, 0.5, −0.5)", "distance_to_the_next_valence_band_of_its_spin_eV": 0.0, "distance_to_the_valence_top_of_the_other_spin_eV": 0.06}, "ground_state": {"method": "r²SCAN+U", "program": "dft", "energy_above_hull_meV_per_atom": 0, "magnetic_order": "ferrimagnetic"}, "notes_on_the_results": {"notes": ["HSE06 puts the valence top at zone-boundary point k = (1, 0, 0), so the holes' masses may differ from these.", "The gap of these bands, 0.98 eV, is well under HSE06's, 2.04, but HSE06 can overstate the gaps of such compounds, so either may be the nearer.", "The remaining notes are on the crystal's structure and ground state.", "The crystal has moments on Ru, which has no U, and in our tests on such compounds the gap in r²SCAN+U was typically a third of HSE06's.", "The ground state leaves out spin–orbit coupling, which is strong on Ru, and can change or remove the moments, and with them the order and any gap."]}, "run_times": {"this_property": ["r²SCAN+U single point with band energies, 6 runs (10 atoms, 300 k-points, spin-polarised): from 10 s (bands at 1 k-point) to 24 s (bands at 320 k-points) on 16 vCPUs (AMD EPYC), summing to 1.9 min.", "BoltzTraP2, band interpolation and Boltzmann transport (10 atoms, 8 bands, 650 irreducible k-points): 15 s on 4 vCPUs (AMD EPYC).", "Together these used 31 vCPU-minutes."]}}